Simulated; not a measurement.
{"formula": "K5SbO4F2", "space_group": "Amm2", "property": "electric field gradients and quadrupole couplings", "method": {"name": "r²SCAN", "program": "dft", "known_error": "In our tests on 74 crystals, 83 quadrupole couplings of various elements lay typically 10% from the measured ones, and within 25% four times in five, though small ones can be far off."}, "notes": ["The gradients are for atoms at rest. Vzz is the tensor's principal value of largest size. A coupling is the size of eQVzz/h, for the isotope's tabulated quadrupole moment Q (Stone, IAEA, INDC(NDS)-0833, 2021). A site's number counts its element's sites in the structure's order.", "Spin–orbit coupling is left out, which can move the gradients at and beside Sb. In our tests it moved some heavy elements' by next to nothing, and Bi's in Bi₂Se₃ by over half.", "The remaining notes are on the crystal's structure and ground state.", "The gap in r²SCAN is typically 20 to 30% too narrow, by our tests."], "caution": "Some of these results are doubtful; see the notes after them.", "structure": {"cell": {"a": 7.67, "b": 10.046, "c": 6.266}, "sites": [["K", "2a", 0, 0, 0], ["K", "8f", 0.2565, 0.186, 0.4917], ["Sb", "2b", 0.5, 0, 0.0019], ["O", "4c", 0.3016, 0, 0.1798], ["O", "4e", 0.5, 0.1511, 0.8222], ["F", "4d", 0, 0.207, 0.7585]], "relaxed_in": "r²SCAN", "starting_structure": "a calculated one from the Alexandria database"}, "values": {"sites": {"K1": {"Vzz_1e21_V_per_m2": -1.98, "asymmetry": 0.93, "isotope": "39K", "quadrupole_coupling_size_MHz": 2.89, "highest_NQR_line_MHz": 1.64}, "K2": {"Vzz_1e21_V_per_m2": 2.43, "asymmetry": 0.73, "isotope": "39K", "quadrupole_coupling_size_MHz": 3.54, "highest_NQR_line_MHz": 1.92}, "Sb": {"Vzz_1e21_V_per_m2": -1.64, "asymmetry": 0.02, "Vzz_axis": "along c", "isotope": "121Sb", "quadrupole_coupling_size_MHz": 21.5, "highest_NQR_line_MHz": 6.46}, "O1": {"Vzz_1e21_V_per_m2": 11.3, "asymmetry": 0.11, "isotope": "17O", "quadrupole_coupling_size_MHz": 6.97, "highest_NQR_line_MHz": 2.09}, "O2": {"Vzz_1e21_V_per_m2": 11.4, "asymmetry": 0.08, "isotope": "17O", "quadrupole_coupling_size_MHz": 7.05, "highest_NQR_line_MHz": 2.11}, "F": {"Vzz_1e21_V_per_m2": -1.14, "asymmetry": 0.63}}}, "ground_state": {"method": "r²SCAN", "program": "dft", "energy_above_hull_meV_per_atom": 30, "magnetic_order": "none"}, "notes_on_the_results": {"notes": ["By Löwdin's projections, Sb's p orbital along the axis of Vzz holds 0.63 electrons, and the two across it 0.65 each on average. These counts move charge from anions to cations, so they compare only between sites with like neighbours, and to about 0.03 electron. In our tests an imbalance of under 0.2 electron followed the gradient poorly.", "Where the asymmetry is near 1, Vzz's sign and axis say little."]}, "run_times": {"this_property": ["r²SCAN single point with electric field gradients (12 atoms, 160 k-points): 16 s on 4 vCPUs (Intel Xeon).", "r²SCAN single point (12 atoms, 160 k-points): 21 s on 4 vCPUs (Intel Xeon).", "Together these used 2.5 vCPU-minutes."]}}